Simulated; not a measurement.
{"formula": "Na5BiTe4", "space_group": "Immm", "property": "relaxed structure and formation energy", "method": {"name": "r²SCAN+rVV10", "program": "dft"}, "notes": ["A learned potential took the relaxation's first steps, and DFT finished it. No distortion of lower symmetry was looked for, except any that an order of spins or orbitals brings, so the crystal may be unstable against one.", "The values with spin–orbit coupling rest on a further run, with no atom moved. All the others leave it out. In our tests on four compounds of Pb, formation energies lay 0.12 eV per atom below measured enthalpies on average without the coupling, and 0.03 below with it.", "The hull is built from a list of measured and predicted phases of these elements, in the same method. Most of those were relaxed by a learned potential and then loosely by DFT, which in a few left the potential's cell as it was.", "Without spin–orbit coupling, which lowers free atoms of Tl, Pb, Bi and Po, the cohesive energy is too high.", "A label such as Na1 counts that element's sites, in the structure's order.", "The formation energy is relative to bcc Na, rhombohedral Bi and trigonal Te.", "Our list of phases has no other structure of this formula, so none was compared.", "Without spin–orbit coupling, the gap in r²SCAN+rVV10 of a compound of Pb, Bi or Po can be far wider than the real one, as it is in PbTe and Bi₂Te₃.", "With spin–orbit coupling a gap in r²SCAN+rVV10 is usually too narrow, so it needn't be nearer the real one than the gap without."], "structure": {"cell": {"a": 4.723, "b": 8.498, "c": 16.801}, "sites": [["Na", "2a", 0, 0, 0], ["Na", "8l", 0, 0.2271, 0.3226], ["Bi", "2d", 0.5, 0, 0.5], ["Te", "4h", 0, 0.2536, 0.5], ["Te", "4j", 0.5, 0, 0.3056]], "relaxed_in": "r²SCAN+rVV10", "before_relaxation": {"source": "a calculated one from the Alexandria database", "space_group": "Immm", "cell": {"a": 4.798, "b": 8.56, "c": 17.054}, "sites": [["Na", "2a", 0, 0, 0], ["Na", "8l", 0, 0.2255, 0.3229], ["Bi", "2d", 0.5, 0, 0.5], ["Te", "4h", 0, 0.2531, 0.5], ["Te", "4j", 0.5, 0, 0.3066]]}}, "values": {"formation_energy_eV_per_atom": -0.838, "energy_above_hull_meV_per_atom": 82, "cohesive_energy_eV_per_atom": 2.66, "band_gap_eV": 1.24, "gap_is_direct": false, "least_direct_gap_eV": 1.53, "density_g_per_cm3": 4.11, "volume_Å3_per_atom": 33.72, "magnetic_order": "none", "formation_energy_with_spin_orbit_eV_per_atom": -0.81, "band_gap_with_spin_orbit_eV": 0.86, "least_direct_gap_with_spin_orbit_eV": 1.11, "dimensions_of_bonding": 3, "is_polar": false, "nearest_neighbours_Å": {"Na–Te": 2.99, "Bi–Te": 3.2}, "neighbours": {"Na1": "4 Te at 3.16 Å [NaTe₄ square, angles 83 to 97°]", "Na2": "4 Te (1 at 2.99, 2 at 3.06 and 1 at 3.16 Å) [NaTe₄, with angles of 98, 101, 113 and 129°]", "Bi": "6 Te (4 at 3.20 and 2 at 3.27 Å) [BiTe₆ octahedron, angles 85 to 95°]", "Te1": "4 Na (2 at 2.99 and 2 at 3.16 Å) and 2 Bi at 3.20 Å", "Te2": "6 Na (4 at 3.06 and 2 at 3.16 Å) and 1 Bi at 3.27 Å"}, "shortest_distances_of_other_pairs_Å": {"Na–Na": 3.42}, "lowest_mixture_of_other_formulas": [{"formula": "Na2Te", "space_group": "Fm-3m", "share_of_atoms": 0.6, "formation_energy_eV_per_atom": -1.104, "structure_is_from": "the Materials Project"}, {"formula": "NaBiTe2", "space_group": "R-3m", "share_of_atoms": 0.4, "formation_energy_eV_per_atom": -0.643, "structure_is_from": "the Materials Project"}], "energy_above_that_mixture_meV_per_atom": 82}, "notes_on_the_results": {"notes": ["Through its 4 Te, Na1 shares edges with 2 Na and 2 Bi, and corners with 8 Na (Na–Te–Na 93°) and 4 Bi. Through its 4 Te, Na2 shares edges with 3 Na and 2 Bi, and corners with 12 Na (Na–Te–Na 93 to 171°) and 1 Bi. Through its 6 Te, Bi shares edges with 10 Na and 2 Bi, and corners with 8 Na.", "No moments survive from a start with parallel spins.", "The band gap is indirect, from the zone-boundary point k = (0.5, 0, 0.5) to the zone-boundary point k = (0, 0.5, 0.5). The least direct gap lies at the zone-boundary point k = (0, 0.5, 0.5). Here k is in the reciprocal axes of the conventional cell."], "on_the_method": {"known_error": "On compounds with a large volume per atom in our tests, it missed measured formation enthalpies by 0.06 eV per atom and volumes by 1.7% on average. Its competing phases and elements may have used any of our builds. Put on one zero, their energies agreed within 0.13 meV per atom in nine of ten, but about one magnetic run in fifty ended in another state."}}, "run_times": {"relaxation_and_ground_state": ["The learned potential PET-MAD, first guess at the structure, which DFT may not use (10 atoms): 14 s on 4 vCPUs (AMD EPYC).", "r²SCAN+rVV10 single point, 3 runs (10 atoms): from 14 s (24 k-points) to 32 s (135 k-points) on 4 vCPUs (Intel Xeon), summing to 69 s.", "r²SCAN+rVV10 relaxation (10 atoms, 24 k-points, 5 steps): 17 s on 4 vCPUs (Intel Xeon).", "r²SCAN+rVV10 single point with band energies (10 atoms, 45 k-points, bands at 46 k-points): 8 s on 16 vCPUs (Intel Xeon).", "r²SCAN+rVV10 single point with band energies (10 atoms, 45 k-points, bands at 11 k-points): 7 s on 4 vCPUs (Intel Xeon).", "r²SCAN+rVV10+SOC single point with band energies, 2 runs (10 atoms, 24 k-points): 10 s (bands at 11 k-points) and 17 s (with a search for the band edges over many further k-points) on 16 vCPUs (Intel Xeon).", "Together these used 16 vCPU-minutes."]}}